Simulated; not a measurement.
{"formula": "Ta4Pt5Sn5", "space_group": "I-4", "property": "spin–orbit splittings at the band edges", "method": {"name": "r²SCAN with spin–orbit coupling", "program": "dft", "known_error": "In our tests on 11 semiconductors with no atom heavier than tellurium, r²SCAN's split-off energies were typically 5% under the measured ones (in Carrier and Wei, arXiv:cond-mat/0403409), while its gaps are usually too narrow, and its spin splittings have had only one test against measurement (Sakano et al., arXiv:1205.3005)."}, "notes": ["The bands, and so the gap, were made self-consistent with spin–orbit coupling, with no atom moved.", "Coordinates of k are in the reciprocal axes of the conventional cell.", "The remaining notes are on the crystal's structure and ground state.", "In an intermetallic compound, boride, carbide or silicide of a transition metal, the gap in r²SCAN can be too wide as well as too narrow."], "structure": {"cell": {"a": 9.814, "c": 6.241}, "sites": [["Ta", "8g", 0.0986, 0.1989, 0.2531], ["Pt", "2a", 0, 0, 0], ["Pt", "8g", 0.1087, 0.7154, 0.4742], ["Sn", "2c", 0, 0.5, 0.25], ["Sn", "8g", 0.0867, 0.2209, 0.7592]], "relaxed_in": "r²SCAN", "starting_structure": "a calculated one from the Open Quantum Materials Database"}, "values": {"r²SCAN_gap_without_the_coupling_eV": 1.18, "r²SCAN_gap_with_the_coupling_eV": 1.11, "valence_top_at": "near k = (0.44, 0.06, 0.5)", "conduction_bottom_at": "near k = (0.56, 0.44, 0)", "valence_spin_splitting_meV": 21, "valence_spin_splitting_coefficient_α_eV_Å": 0.19, "conduction_spin_splitting_meV": 43, "conduction_spin_splitting_coefficient_α_eV_Å": 0.41}, "ground_state": {"method": "r²SCAN", "program": "dft", "energy_above_hull_meV_per_atom": 0, "magnetic_order": "none"}, "notes_on_the_results": {"notes": ["Without the coupling, neither edge is a threefold level that lies clear of the other bands, so no split-off energy is given.", "Spins at the valence edge: the band's two branches lie 21 meV apart. The edge lies 0.057 Å⁻¹ from the zone-boundary point k = (0.5, 0, 0.5), where time reversal makes them meet, and 4.0 meV higher than the band there. Near that point they part by 2αk, with a linear coefficient α of 0.19 eV Å roughly along [3 −2 1], 0.13 roughly along [1 1 −3], and 0.08 at right angles to both. The spins point towards the point or away from it, in a radial pattern, one way where k lies roughly along [1 −3 −2] and the other way where it lies across that. Their component along any one axis makes up at most 62% of their squared length, with each direction of k weighted by its splitting squared. The points that are equivalent to it, or nearly, have other axes, and over them all the share is 35%. Rashba's pattern makes up 15% of the spins' squared length, with the same weights.", "Spins at the conduction edge: the band's two branches lie 43 meV apart. The edge lies 0.057 Å⁻¹ from the zone-boundary point k = (0.5, 0.5, 0), where time reversal makes them meet, and 10 meV lower than the band there. Near that point they part by 2αk, with a linear coefficient α of 0.41 eV Å roughly along [2 −1 0], 0.07 along [0 0 1], and next to nothing at right angles to both. The spins keep mostly to one axis, roughly along [1 −3 0]. Their component along it makes up 99% of their squared length, with each direction of k weighted by its splitting squared. The points that are equivalent to it, or nearly, have other axes, and over them all the share is 50%. Rashba's pattern makes up 18% of the spins' squared length, with the same weights."]}, "run_times": {"this_property": ["r²SCAN+SOC single point with band energies (14 atoms, 32 k-points, with a search for the band edges over many further k-points): 69 s on 16 vCPUs (Intel Xeon)."]}}